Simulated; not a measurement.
{"series": "A free film of a compound in the phase polar orthorhombic (Pca2₁) with (100) faces, 6 layers of cations thick, in a 1×2 cell, at its crystal's own lattice, bare, doped with 1 × (1 Mg for the host's cation and 1 O vacancy) in the cell", "what_changes": "the compound", "about": "These values are gathered from the members' own records, and the series may have further members that aren't given here. A pair of members is compared in the methods that have both. The methods disagree on it if two put it in opposite orders, each by more than any stated margin, and it's otherwise too close to tell if one is within that margin. Signs are counted likewise. A percentage is null where the mean size is within the margin. Agreement between methods doesn't show that they're right.", "quantities": [{"quantity": "the segregation energy from the middle to the top layer, in eV for each atom of the first-named dopant", "methods_and_checks": ["Single points, in VASP unless another code is named, on r²SCAN+rVV10 structures that the learned potential PET-MAD searched, at 0 K with static nuclei. One-shot HSE06 is HSE06's energy and levels on r²SCAN+rVV10's orbitals, without self-consistency. Each member is in the lowest form that was found to keep its phase and its dopants' depth, and their sites in those needn't be alike. r²SCAN+rVV10's segregation energies, against 4 estimated from annealed surfaces (Y in ZrO2 and Al2O3, Ca in MgO and Mg in Al2O3): 143% off on average (our mark is 50%), and 3 are too large in size; 4 of 4 have the right sign. This missed our marks. Their trends across dopants, and the solution energies, are unchecked. A search with twice the effort, from another seed, found a lower form, by over 0.05 eV a cell, in 3 of 35 of the dopants' depths that keep their phase. The largest gain was 1.05 eV a cell, or 70% of their mean solution energy."], "members": [{"member": "HfO2", "note": "Its record lists doubts. With the dopants in the middle, the bonds of a face's layer change by 0.33 Å, though the film passes our mark, so the values that count from it include that rearrangement.", "r²SCAN+rVV10": -1.421, "r²SCAN": -1.295, "PBEsol": -1.254, "LDA": -1.493, "one-shot HSE06": -1.303}, {"member": "ZrO2", "note": "Its record lists doubts. With the dopants in the middle, the bonds of a face's layer change by 0.32 Å, though the film passes our mark, so the values that count from it include that rearrangement.", "r²SCAN+rVV10": -1.308, "r²SCAN": -1.201, "PBEsol": -1.195, "LDA": -1.448, "one-shot HSE06": -1.268}, {"member": "Hf0.5Zr0.5O2", "note": "Its record lists doubts. With the dopants in the middle, the bonds of a face's layer change by 0.32 Å, though the film passes our mark, so the values that count from it include that rearrangement.", "r²SCAN+rVV10": -1.37, "r²SCAN": -1.246, "PBEsol": -1.218, "LDA": -1.436, "one-shot HSE06": -1.26}], "agreement": {"margin": 0.03, "all methods": {"on_each_member's_sign": {"agree": 3, "disagree": 0}, "on_each_pair's_order": {"agree": 2, "disagree": 0, "too_close_to_tell": 1}}, "r²SCAN against r²SCAN+rVV10": {"on_each_member's_sign": {"agree": 3, "disagree": 0}, "on_each_pair's_order": {"agree": 3, "disagree": 0}, "mean_difference": 0.119, "mean_absolute_difference_as_percent_of_the_mean_size": 8.7, "mean_absolute_difference_in_changes_between_members_as_percent_of_their_mean_size": 16.8}, "PBEsol against r²SCAN+rVV10": {"on_each_member's_sign": {"agree": 3, "disagree": 0}, "on_each_pair's_order": {"agree": 2, "disagree": 0, "too_close_to_tell": 1}, "mean_difference": 0.144, "mean_absolute_difference_as_percent_of_the_mean_size": 10.5, "mean_absolute_difference_in_changes_between_members_as_percent_of_their_mean_size": 47.8}, "LDA against r²SCAN+rVV10": {"on_each_member's_sign": {"agree": 3, "disagree": 0}, "on_each_pair's_order": {"agree": 2, "disagree": 0, "too_close_to_tell": 1}, "mean_difference": -0.0927, "mean_absolute_difference_as_percent_of_the_mean_size": 6.8, "mean_absolute_difference_in_changes_between_members_as_percent_of_their_mean_size": 65.5}, "one-shot HSE06 against r²SCAN+rVV10": {"on_each_member's_sign": {"agree": 3, "disagree": 0}, "on_each_pair's_order": {"agree": 2, "disagree": 0, "too_close_to_tell": 1}, "mean_difference": 0.0893, "mean_absolute_difference_as_percent_of_the_mean_size": 6.5, "mean_absolute_difference_in_changes_between_members_as_percent_of_their_mean_size": 69.0}}}, {"quantity": "the segregation energy from the middle to the second layer, in eV for each atom of the first-named dopant", "methods_and_checks": ["Single points, in VASP unless another code is named, on r²SCAN+rVV10 structures that the learned potential PET-MAD searched, at 0 K with static nuclei. One-shot HSE06 is HSE06's energy and levels on r²SCAN+rVV10's orbitals, without self-consistency. Each member is in the lowest form that was found to keep its phase and its dopants' depth, and their sites in those needn't be alike. r²SCAN+rVV10's segregation energies, against 4 estimated from annealed surfaces (Y in ZrO2 and Al2O3, Ca in MgO and Mg in Al2O3): 143% off on average (our mark is 50%), and 3 are too large in size; 4 of 4 have the right sign. This missed our marks. Their trends across dopants, and the solution energies, are unchecked. A search with twice the effort, from another seed, found a lower form, by over 0.05 eV a cell, in 3 of 35 of the dopants' depths that keep their phase. The largest gain was 1.05 eV a cell, or 70% of their mean solution energy."], "members": [{"member": "HfO2", "note": "Its record lists doubts. With the dopants in the middle, the bonds of a face's layer change by 0.33 Å, though the film passes our mark, so the values that count from it include that rearrangement.", "r²SCAN+rVV10": -0.629, "r²SCAN": -0.621, "PBEsol": -0.639, "LDA": -0.733, "one-shot HSE06": -0.761}, {"member": "ZrO2", "note": "Its record lists doubts. With the dopants in the middle, the bonds of a face's layer change by 0.32 Å, though the film passes our mark, so the values that count from it include that rearrangement.", "r²SCAN+rVV10": -0.638, "r²SCAN": -0.624, "PBEsol": -0.699, "LDA": -0.823, "one-shot HSE06": -0.795}, {"member": "Hf0.5Zr0.5O2", "note": "Its record lists doubts. With the dopants in the middle, the bonds of a face's layer change by 0.32 Å, though the film passes our mark, so the values that count from it include that rearrangement.", "r²SCAN+rVV10": -0.583, "r²SCAN": -0.564, "PBEsol": -0.61, "LDA": -0.721, "one-shot HSE06": -0.718}], "agreement": {"margin": 0.03, "all methods": {"on_each_member's_sign": {"agree": 3, "disagree": 0}, "on_each_pair's_order": {"agree": 1, "disagree": 0, "too_close_to_tell": 2}}, "r²SCAN against r²SCAN+rVV10": {"on_each_member's_sign": {"agree": 3, "disagree": 0}, "on_each_pair's_order": {"agree": 2, "disagree": 0, "too_close_to_tell": 1}, "mean_difference": 0.0137, "mean_absolute_difference_as_percent_of_the_mean_size": 2.2, "mean_absolute_difference_in_changes_between_members_as_percent_of_their_mean_size": 20.0}, "PBEsol against r²SCAN+rVV10": {"on_each_member's_sign": {"agree": 3, "disagree": 0}, "on_each_pair's_order": {"agree": 1, "disagree": 0, "too_close_to_tell": 2}, "mean_difference": -0.0327, "mean_absolute_difference_as_percent_of_the_mean_size": 5.3, "mean_absolute_difference_in_changes_between_members_as_percent_of_their_mean_size": 92.7}, "LDA against r²SCAN+rVV10": {"on_each_member's_sign": {"agree": 3, "disagree": 0}, "on_each_pair's_order": {"agree": 1, "disagree": 0, "too_close_to_tell": 2}, "mean_difference": -0.142, "mean_absolute_difference_as_percent_of_the_mean_size": 23.1, "mean_absolute_difference_in_changes_between_members_as_percent_of_their_mean_size": 147.3}, "one-shot HSE06 against r²SCAN+rVV10": {"on_each_member's_sign": {"agree": 3, "disagree": 0}, "on_each_pair's_order": {"agree": 2, "disagree": 0, "too_close_to_tell": 1}, "mean_difference": -0.141, "mean_absolute_difference_as_percent_of_the_mean_size": 22.9, "mean_absolute_difference_in_changes_between_members_as_percent_of_their_mean_size": 45.5}}}, {"quantity": "the segregation energy from the second to the top layer, in eV for each atom of the first-named dopant", "methods_and_checks": ["Single points, in VASP unless another code is named, on r²SCAN+rVV10 structures that the learned potential PET-MAD searched, at 0 K with static nuclei. One-shot HSE06 is HSE06's energy and levels on r²SCAN+rVV10's orbitals, without self-consistency. Each member is in the lowest form that was found to keep its phase and its dopants' depth, and their sites in those needn't be alike. r²SCAN+rVV10's segregation energies, against 4 estimated from annealed surfaces (Y in ZrO2 and Al2O3, Ca in MgO and Mg in Al2O3): 143% off on average (our mark is 50%), and 3 are too large in size; 4 of 4 have the right sign. This missed our marks. Their trends across dopants, and the solution energies, are unchecked. A search with twice the effort, from another seed, found a lower form, by over 0.05 eV a cell, in 3 of 35 of the dopants' depths that keep their phase. The largest gain was 1.05 eV a cell, or 70% of their mean solution energy."], "members": [{"member": "HfO2", "note": "Its record lists doubts. With the dopants in the middle, the bonds of a face's layer change by 0.33 Å, though the film passes our mark, so the values that count from it include that rearrangement.", "r²SCAN+rVV10": -0.791, "r²SCAN": -0.674, "PBEsol": -0.616, "LDA": -0.759, "one-shot HSE06": -0.541}, {"member": "ZrO2", "note": "Its record lists doubts. With the dopants in the middle, the bonds of a face's layer change by 0.32 Å, though the film passes our mark, so the values that count from it include that rearrangement.", "r²SCAN+rVV10": -0.67, "r²SCAN": -0.577, "PBEsol": -0.496, "LDA": -0.625, "one-shot HSE06": -0.473}, {"member": "Hf0.5Zr0.5O2", "note": "Its record lists doubts. With the dopants in the middle, the bonds of a face's layer change by 0.32 Å, though the film passes our mark, so the values that count from it include that rearrangement.", "r²SCAN+rVV10": -0.788, "r²SCAN": -0.682, "PBEsol": -0.608, "LDA": -0.715, "one-shot HSE06": -0.542}], "agreement": {"margin": 0.03, "all methods": {"on_each_member's_sign": {"agree": 3, "disagree": 0}, "on_each_pair's_order": {"agree": 2, "disagree": 0, "too_close_to_tell": 1}}, "r²SCAN against r²SCAN+rVV10": {"on_each_member's_sign": {"agree": 3, "disagree": 0}, "on_each_pair's_order": {"agree": 2, "disagree": 0, "too_close_to_tell": 1}, "mean_difference": 0.105, "mean_absolute_difference_as_percent_of_the_mean_size": 14.1, "mean_absolute_difference_in_changes_between_members_as_percent_of_their_mean_size": 19.8}, "PBEsol against r²SCAN+rVV10": {"on_each_member's_sign": {"agree": 3, "disagree": 0}, "on_each_pair's_order": {"agree": 2, "disagree": 0, "too_close_to_tell": 1}, "mean_difference": 0.176, "mean_absolute_difference_as_percent_of_the_mean_size": 23.5, "mean_absolute_difference_in_changes_between_members_as_percent_of_their_mean_size": 5.0}, "LDA against r²SCAN+rVV10": {"on_each_member's_sign": {"agree": 3, "disagree": 0}, "on_each_pair's_order": {"agree": 2, "disagree": 0, "too_close_to_tell": 1}, "mean_difference": 0.05, "mean_absolute_difference_as_percent_of_the_mean_size": 6.7, "mean_absolute_difference_in_changes_between_members_as_percent_of_their_mean_size": 33.9}, "one-shot HSE06 against r²SCAN+rVV10": {"on_each_member's_sign": {"agree": 3, "disagree": 0}, "on_each_pair's_order": {"agree": 2, "disagree": 0, "too_close_to_tell": 1}, "mean_difference": 0.231, "mean_absolute_difference_as_percent_of_the_mean_size": 30.8, "mean_absolute_difference_in_changes_between_members_as_percent_of_their_mean_size": 43.8}}}, {"quantity": "the solution energy in the middle, against the dopants' and the host's own compounds, in eV for each atom of the first-named dopant", "methods_and_checks": ["Single points, in VASP unless another code is named, on r²SCAN+rVV10 structures that the learned potential PET-MAD searched, at 0 K with static nuclei. One-shot HSE06 is HSE06's energy and levels on r²SCAN+rVV10's orbitals, without self-consistency. Each member is in the lowest form that was found to keep its phase and its dopants' depth, and their sites in those needn't be alike. r²SCAN+rVV10's segregation energies, against 4 estimated from annealed surfaces (Y in ZrO2 and Al2O3, Ca in MgO and Mg in Al2O3): 143% off on average (our mark is 50%), and 3 are too large in size; 4 of 4 have the right sign. This missed our marks. Their trends across dopants, and the solution energies, are unchecked. A search with twice the effort, from another seed, found a lower form, by over 0.05 eV a cell, in 3 of 35 of the dopants' depths that keep their phase. The largest gain was 1.05 eV a cell, or 70% of their mean solution energy."], "members": [{"member": "HfO2", "note": "Its record lists doubts. With the dopants in the middle, the bonds of a face's layer change by 0.33 Å, though the film passes our mark, so the values that count from it include that rearrangement.", "r²SCAN+rVV10": 1.693, "r²SCAN": 1.567, "PBEsol": 1.414, "LDA": 1.533, "one-shot HSE06": 1.493}, {"member": "ZrO2", "note": "Its record lists doubts. With the dopants in the middle, the bonds of a face's layer change by 0.32 Å, though the film passes our mark, so the values that count from it include that rearrangement.", "r²SCAN+rVV10": 1.634, "r²SCAN": 1.524, "PBEsol": 1.345, "LDA": 1.485, "one-shot HSE06": 1.458}, {"member": "Hf0.5Zr0.5O2", "note": "Its record lists doubts. With the dopants in the middle, the bonds of a face's layer change by 0.32 Å, though the film passes our mark, so the values that count from it include that rearrangement.", "r²SCAN+rVV10": 1.575, "r²SCAN": 1.453, "PBEsol": 1.299, "LDA": 1.429, "one-shot HSE06": 1.386}], "agreement": {"margin": 0.03, "all methods": {"on_each_member's_sign": {"agree": 3, "disagree": 0}, "on_each_pair's_order": {"agree": 3, "disagree": 0}}, "r²SCAN against r²SCAN+rVV10": {"on_each_member's_sign": {"agree": 3, "disagree": 0}, "on_each_pair's_order": {"agree": 3, "disagree": 0}, "mean_difference": -0.119, "mean_absolute_difference_as_percent_of_the_mean_size": 7.3, "mean_absolute_difference_in_changes_between_members_as_percent_of_their_mean_size": 13.6}, "PBEsol against r²SCAN+rVV10": {"on_each_member's_sign": {"agree": 3, "disagree": 0}, "on_each_pair's_order": {"agree": 3, "disagree": 0}, "mean_difference": -0.281, "mean_absolute_difference_as_percent_of_the_mean_size": 17.2, "mean_absolute_difference_in_changes_between_members_as_percent_of_their_mean_size": 11.0}, "LDA against r²SCAN+rVV10": {"on_each_member's_sign": {"agree": 3, "disagree": 0}, "on_each_pair's_order": {"agree": 3, "disagree": 0}, "mean_difference": -0.152, "mean_absolute_difference_as_percent_of_the_mean_size": 9.3, "mean_absolute_difference_in_changes_between_members_as_percent_of_their_mean_size": 11.9}, "one-shot HSE06 against r²SCAN+rVV10": {"on_each_member's_sign": {"agree": 3, "disagree": 0}, "on_each_pair's_order": {"agree": 3, "disagree": 0}, "mean_difference": -0.188, "mean_absolute_difference_as_percent_of_the_mean_size": 11.5, "mean_absolute_difference_in_changes_between_members_as_percent_of_their_mean_size": 20.3}}}, {"quantity": "the solution energy in the top layer, against the dopants' and the host's own compounds, in eV for each atom of the first-named dopant", "methods_and_checks": ["Single points, in VASP unless another code is named, on r²SCAN+rVV10 structures that the learned potential PET-MAD searched, at 0 K with static nuclei. One-shot HSE06 is HSE06's energy and levels on r²SCAN+rVV10's orbitals, without self-consistency. Each member is in the lowest form that was found to keep its phase and its dopants' depth, and their sites in those needn't be alike. r²SCAN+rVV10's segregation energies, against 4 estimated from annealed surfaces (Y in ZrO2 and Al2O3, Ca in MgO and Mg in Al2O3): 143% off on average (our mark is 50%), and 3 are too large in size; 4 of 4 have the right sign. This missed our marks. Their trends across dopants, and the solution energies, are unchecked. A search with twice the effort, from another seed, found a lower form, by over 0.05 eV a cell, in 3 of 35 of the dopants' depths that keep their phase. The largest gain was 1.05 eV a cell, or 70% of their mean solution energy."], "members": [{"member": "HfO2", "note": "Its record lists doubts. With the dopants in the middle, the bonds of a face's layer change by 0.33 Å, though the film passes our mark, so the values that count from it include that rearrangement.", "r²SCAN+rVV10": 0.272, "r²SCAN": 0.272, "PBEsol": 0.16, "LDA": 0.04, "one-shot HSE06": 0.19}, {"member": "ZrO2", "note": "Its record lists doubts. With the dopants in the middle, the bonds of a face's layer change by 0.32 Å, though the film passes our mark, so the values that count from it include that rearrangement.", "r²SCAN+rVV10": 0.326, "r²SCAN": 0.323, "PBEsol": 0.149, "LDA": 0.037, "one-shot HSE06": 0.191}, {"member": "Hf0.5Zr0.5O2", "note": "Its record lists doubts. With the dopants in the middle, the bonds of a face's layer change by 0.32 Å, though the film passes our mark, so the values that count from it include that rearrangement.", "r²SCAN+rVV10": 0.204, "r²SCAN": 0.206, "PBEsol": 0.082, "LDA": -0.007, "one-shot HSE06": 0.126}], "agreement": {"margin": 0.03, "all methods": {"on_each_member's_sign": {"agree": 2, "disagree": 0, "too_close_to_tell": 1}, "on_each_pair's_order": {"agree": 2, "disagree": 0, "too_close_to_tell": 1}}, "r²SCAN against r²SCAN+rVV10": {"on_each_member's_sign": {"agree": 3, "disagree": 0}, "on_each_pair's_order": {"agree": 3, "disagree": 0}, "mean_difference": -0.000333, "mean_absolute_difference_as_percent_of_the_mean_size": 0.6, "mean_absolute_difference_in_changes_between_members_as_percent_of_their_mean_size": 4.1}, "PBEsol against r²SCAN+rVV10": {"on_each_member's_sign": {"agree": 3, "disagree": 0}, "on_each_pair's_order": {"agree": 2, "disagree": 0, "too_close_to_tell": 1}, "mean_difference": -0.137, "mean_absolute_difference_as_percent_of_the_mean_size": 51.2, "mean_absolute_difference_in_changes_between_members_as_percent_of_their_mean_size": 53.3}, "LDA against r²SCAN+rVV10": {"on_each_member's_sign": {"agree": 2, "disagree": 0, "too_close_to_tell": 1}, "on_each_pair's_order": {"agree": 2, "disagree": 0, "too_close_to_tell": 1}, "mean_difference": -0.244, "mean_absolute_difference_as_percent_of_the_mean_size": 91.3, "mean_absolute_difference_in_changes_between_members_as_percent_of_their_mean_size": 63.9}, "one-shot HSE06 against r²SCAN+rVV10": {"on_each_member's_sign": {"agree": 3, "disagree": 0}, "on_each_pair's_order": {"agree": 2, "disagree": 0, "too_close_to_tell": 1}, "mean_difference": -0.0983, "mean_absolute_difference_as_percent_of_the_mean_size": 36.8, "mean_absolute_difference_in_changes_between_members_as_percent_of_their_mean_size": 46.7}}}, {"quantity": "the change in the top's vacuum level over the bottom's, with the dopants in the top layer, in eV", "methods_and_checks": ["Single points, in VASP unless another code is named, on r²SCAN+rVV10 structures that the learned potential PET-MAD searched, at 0 K with static nuclei. One-shot HSE06 is HSE06's energy and levels on r²SCAN+rVV10's orbitals, without self-consistency. Each member is in the lowest form that was found to keep its phase and its dopants' depth, and their sites in those needn't be alike. It hasn't been checked against measurements. A search with twice the effort, from another seed, found a lower form, by over 0.05 eV a cell, in 3 of 35 of the dopants' depths that keep their phase. The largest gain was 1.05 eV a cell, or 70% of their mean solution energy. A doped film often has several nearly tied forms, and which is lowest can change the vacuum's step by 1 eV, or as much as its whole size."], "members": [{"member": "HfO2", "note": "Its record lists doubts. With the dopants in the middle, the bonds of a face's layer change by 0.33 Å, though the film passes our mark, so the values that count from it include that rearrangement.", "r²SCAN+rVV10": -0.01, "r²SCAN": -0.01, "PBEsol": -0.04, "LDA": -0.03}, {"member": "ZrO2", "note": "Its record lists doubts. With the dopants in the middle, the bonds of a face's layer change by 0.32 Å, though the film passes our mark, so the values that count from it include that rearrangement.", "r²SCAN+rVV10": -0.01, "r²SCAN": -0.01, "PBEsol": -0.02, "LDA": -0.02}, {"member": "Hf0.5Zr0.5O2", "note": "Its record lists doubts. With the dopants in the middle, the bonds of a face's layer change by 0.32 Å, though the film passes our mark, so the values that count from it include that rearrangement.", "r²SCAN+rVV10": -0.08, "r²SCAN": -0.08, "PBEsol": -0.1, "LDA": -0.09}], "agreement": {"margin": 0.05, "all methods": {"on_each_member's_sign": {"agree": 1, "disagree": 0, "too_close_to_tell": 2}, "on_each_pair's_order": {"agree": 2, "disagree": 0, "too_close_to_tell": 1}}, "r²SCAN against r²SCAN+rVV10": {"on_each_member's_sign": {"agree": 1, "disagree": 0, "too_close_to_tell": 2}, "on_each_pair's_order": {"agree": 2, "disagree": 0, "too_close_to_tell": 1}, "mean_difference": 0.0, "mean_absolute_difference_as_percent_of_the_mean_size": null, "mean_absolute_difference_in_changes_between_members_as_percent_of_their_mean_size": null}, "PBEsol against r²SCAN+rVV10": {"on_each_member's_sign": {"agree": 1, "disagree": 0, "too_close_to_tell": 2}, "on_each_pair's_order": {"agree": 2, "disagree": 0, "too_close_to_tell": 1}, "mean_difference": -0.02, "mean_absolute_difference_as_percent_of_the_mean_size": null, "mean_absolute_difference_in_changes_between_members_as_percent_of_their_mean_size": null}, "LDA against r²SCAN+rVV10": {"on_each_member's_sign": {"agree": 1, "disagree": 0, "too_close_to_tell": 2}, "on_each_pair's_order": {"agree": 2, "disagree": 0, "too_close_to_tell": 1}, "mean_difference": -0.0133, "mean_absolute_difference_as_percent_of_the_mean_size": null, "mean_absolute_difference_in_changes_between_members_as_percent_of_their_mean_size": null}}}]}